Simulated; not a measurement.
{"step": "WOF4* → WF4* + O*", "covered_by": "Cl*, 8 in the cell, or 6.4 a nm²", "face": "tetragonal WSi₂(112)", "about": "Part of a network of reactions for the thermal atomic layer deposition of WSi2 on itself. The slab was cut from the crystal at rev-vdW-DF2's lattice (a = 3.226, c = 7.858 Å), and is 8.4 Å thick, with its lowest 57% of atoms held and Si outermost. In rev-vdW-DF2 it had the lowest surface energy of 19 endings of 9 low-index faces that aren't polar, each in its smallest cell, at chemical potentials midway between those of the film's equilibria with its two neighbouring solids. In rev-vdW-DF2's tests of this slab with Cl, CO and an adatom, a finer k-mesh than the energies' moved an energy of adsorption by up to 0.005 eV (0.3%), a wider cell (where the site was the same) by 0.04 eV (2.4%), and more held layers by 0.09 eV (5.5%), where the percentages are of those energies' mean size. Its outer atoms shift off their symmetric places, in patterns that lie within 0.02 eV a cell of one another. The film is taken to be this form of the crystal, though it may grow in another, or be amorphous.", "method": "Plane-wave PAW DFT in our DFT code. rev-vdW-DF2 made the structures and vibrations, from starts that learned potentials proposed, and r²SCAN+rVV10, optB88-vdW and RPBE are single points on those structures. optB88-vdW is close kin to rev-vdW-DF2, so their agreement shows little. RPBE has no dispersion, so it binds large fragments too weakly, to the slab and to each other. A star marks what is adsorbed. Energies are electronic, with no zero-point energy unless they say so. PET-MAD ran with D3 dispersion. The slab is W24Si60, with its lowest 48 atoms held, in a cell of 1.24 nm² by 25 Å, with a dipole correction. Its k-mesh is 2×2 shifted for structures and 3×3 for energies, which are extrapolated from a Gaussian smearing of 0.2 eV. Each energy had a search for lower electronic states. rev-vdW-DF2's also tested for a magnet, and the other methods have spin only where it found one. In a bond or a structure the slab's atoms are marked (s) and the layer's (l), and z is from the slab's highest atom under the layer alone. Atoms count as bonded within 1.22 times the sum of their covalent radii plus 0.1 Å, and hollows of different stacking aren't told apart. Wavenumbers are with the slab held still, so by the reduced mass the stretch of a bond to one of its atoms is too low, by up to about half where that atom is much the lighter. The layer is held still too, so the stretch of a heavy atom's bond to one of its light atoms can be several times too low. The layer's copies are spectators, and whatever the equation names is added to them. Every structure has that same count, which stay whole on the slab but are arranged anew, and its energy is taken against the layer alone, as its own search arranged it, which needn't be the lowest way. What is added can squeeze the spectators into the rest of a small cell, which can cost more than on a wide face at this coverage. Only a metal atom that is added, bare or in a complex, may bond to spectators, and not if one of its ligands is their like. Any other bond to one counts as another species, and so as another step. Whether such a layer would form, or last at a process's temperature, isn't tested here. Each reactant and product is at its lowest found, in a cell of its own with the whole layer. But WOF4* was sought by landing the free molecule, so a lower form may lie behind a barrier. A path may pass through such a form, and the values still count from the given one.", "the_layer_alone_in_rev-vdW-DF2": {"copies_by_their_bonds": {"Cl to 1 Si": 6, "Cl to 1 Si and 1 W": 2}, "it_rebuilds_the_face": "It moves atoms of the slab by up to about 1.3 Å."}, "search": "The learned potential PET-MAD began 36 scans and 80 guesses with the bonds half made, tried tops in 176 further arrangements of the spectators, and refined the lowest. DFT tried 1 of its lowest paths, and a lower one may exist. Moves between sites, of the spectators too, are taken to be faster than the step.", "known_errors": ["Against 15 barriers of small molecules on Ru, Rh, Ir and NiAl, derived from measurements (three are those of functionals that match molecular beams, one of them RPBE), the mean absolute error was 0.41 eV (46% of the mean size) in rev-vdW-DF2, 0.50 (55%) in r²SCAN+rVV10, 0.35 (39%) in optB88-vdW and 0.16 (18%) in RPBE. On average rev-vdW-DF2 put the 7 from the gas 0.56 eV (77%) too low, the 5 splittings on the surface 0.29 eV (31%) too low and the 3 recombinations 0.28 eV (22%) too high. In rev-vdW-DF2, 29 differences between them of over 0.2 eV (0.87 on average) were 58% off, and 86% had the right sign. So rev-vdW-DF2 missed our pass mark (0.2 eV and 25%, with differences under 50% off and 85% right in sign). RPBE met it. Trends between faces are barely tested. No measured case had a halogen, a precursor or a large ligand, or was on Mo or a silicide.", "In all 26 whole reactions that were checked against tabulated enthalpies (of metal halides, carbonyls and RuO₄), all four methods put the way from the gaseous precursor to the film too far uphill, by a mean 1.6 to 1.9 eV a molecule (47% to 57% of the mean size). Their spread doesn't show this error, and how it's shared among the steps is unknown.", "That check is of clean faces. Among spectators only two values were checked, water's binding among O on Ru and CO's barrier to burning among O on Rh (with 0.44 of a layer, against the measured 0.5), and the mean absolute error was 0.18 eV (20% of the mean size) in rev-vdW-DF2, 0.33 (37%) in r²SCAN+rVV10, 0.18 (21%) in optB88-vdW and 0.27 (30%) in RPBE. These are too few for a pass.", "A lower arrangement may exist. A fragment that is no step's reactant has seldom had such a start.", "Of 161 random states and tops on covered faces, a search twice as long from another seed found one lower by over 0.1 eV for 29 (18%), by 1.12 eV at most, and only a higher one for 25. It found one for 1 of the 2 that had none.", "In 14 random cases with no spin in the narrower cells, VASP's r²SCAN+rVV10 gave the saddles' heights over their two ends within 0.008 eV of this program's on average (1.0% of their mean size), and 0.04 eV at worst."], "outcome": "The top is a saddle that was converged on DFT's forces, with a negative curvature along its mode. DFT relaxations from its two sides gave the structures before and after it. Those could stop at 0.05 eV/Å, so either may be a shelf and no true minimum.", "top_above_the_reactants_eV": {"covered": {"rev-vdW-DF2": 1.81, "r²SCAN+rVV10": 1.81, "optB88-vdW": 1.76, "RPBE": 2.94, "range": "1.18 eV, 57% of their mean size (0.05 eV without RPBE)"}}, "top_above_the_free_molecule_eV": {"covered": {"rev-vdW-DF2": 1.33, "r²SCAN+rVV10": 1.19, "optB88-vdW": 1.11, "RPBE": 3.21, "range": "2.10 eV, 123% of their mean size (0.22 eV without RPBE)", "signs": "agree"}}, "rates": {"about": "By transition-state theory, at kT/h over the highest in free energy of the top and the two sides, with no tunnelling, diffusion or count of equivalent paths. Where two fragments meet, a constant is per site, and is to be multiplied by both coverages. The adsorbate's atoms vibrate harmonically on a rigid slab, with imaginary modes and those under 50 cm⁻¹ raised to that, which understates the entropy of what is loosely bound. They leave out the layer's own vibrations and the entropy of its arrangements. The products apart have no energy here, so no rise to them is counted.", "°C": [200, 300, 400], "forward": {"rev-vdW-DF2_zero_point_change_to_the_top_eV": -0.02, "rev-vdW-DF2_prefactor_over_the_top_at_300_°C_per_s": "1.5e+11", "log10_rate_constant_per_s": {"rev-vdW-DF2": [-7.9, -4.5, -2.2], "r²SCAN+rVV10": [-7.9, -4.5, -2.2], "optB88-vdW": [-7.3, -4.1, -1.8], "RPBE": [-19.9, -14.5, -10.6], "range": [12.6, 10.4, 8.8], "range_without_RPBE": [0.6, 0.4, 0.4]}}, "from_the_gas": {"about": "Of an ideal gas that is trapped at every collision, and then either leaves or takes this step, on 15 sites a nm². It assumes a free way to where the path begins, which may be a ready hole in the layer, so the real chance may be orders of magnitude lower.", "collisions_per_site_and_s_at_10_Pa": [4900.0, 4400.0, 4100.0], "log10_chance_per_collision_if_the_way_in_is_free": {"rev-vdW-DF2": [-19.9, -17.3, -15.4], "r²SCAN+rVV10": [-18.4, -16.0, -14.3], "optB88-vdW": [-17.6, -15.3, -13.7], "RPBE": [-39.9, -33.8, -29.4], "range": [22.3, 18.5, 15.7], "range_without_RPBE": [2.3, 2.0, 1.7]}}}, "in_rev-vdW-DF2": {"apart": {"WOF4*": "it lies clear of the slab"}, "along_the_path": {"before": {"eV_against_the_top_on_the_structures_mesh": -0.71, "parting_W1–O6_Å": 1.92, "bonded": "W to 1 Si; O to 1 Si and 1 W"}, "top": {"eV_against_the_top_on_the_structures_mesh": 0.0, "parting_W1–O6_Å": 2.31, "bonded": "W to 2 Si; O to 2 Si and 1 W"}, "after": {"eV_against_the_top_on_the_structures_mesh": -0.79, "parting_W1–O6_Å": 3.56, "bonded": "W to 2 Si; O to 2 Si and 1 W; W to a spectator's Cl"}}, "at_the_top": {"bonds_to_the_slab_Å": {"W1–Si(s)": [2.44, 3.0], "O6–Si(s)": [1.74, 2.02], "O6–W(s)": [2.29]}, "own_bonds_Å": {"W1–F2": 1.87, "W1–F3": 1.86, "W1–F4": 1.88, "W1–F5": 1.89, "W1–O6": 2.31}, "bader_charge_e": -1.49, "bader_charges_e": {"W1": 2.39, "F2": -0.62, "F3": -0.58, "F4": -0.63, "F5": -0.58, "O6": -1.46}, "work_function_eV": {"the_layer_alone": 5.46, "with_it": 5.86}, "wavenumbers_cm-1": "32 42 110 117 133 151 171 193 225 270 283 300 387 500 593 614 627 663", "to_the_nearest_spectators_Å": ["F2–Cl(l) 2.79", "F3–Cl(l) 2.81", "F4–Cl(l) 3.03"], "structure_Å": "W1 0.00 0.00 1.04; F2 -1.16 -1.47 0.97; F3 -1.22 0.78 2.20; F4 1.47 1.17 1.07; F5 0.91 -0.85 2.46; O6 1.46 -1.23 -0.26; Si(s) 0.10 -0.26 -1.39; Si(s) -0.80 2.49 -0.43; W(s) 1.05 -2.73 -1.95; Si(s) 3.20 -1.17 -0.40; Cl(l) 0.28 -3.76 0.24; Cl(l) -1.24 3.48 1.40; Cl(l) 2.09 3.97 2.04"}}, "notes": ["WOF4* is bound differently on the clean face (W to 1 Si), so the two faces' values are of unlike states.", "The clean face's top is no saddle.", "In RPBE the reactant lies above the free molecule at this structure, so barriers and rates from that state mean little there."], "doubts": ["Some of these results are doubtful; see the notes after them."], "notes_on_the_results": {"doubts": ["On a rigid slab the saddle has no imaginary mode, so its lowest one is left out of the rates.", "The top, with the layer, moves an atom of the slab by about 1.5 Å, so it doesn't simply lie on the face as that was cut."]}, "run_times": ["a search for a fragment's layers with the learned potential PET-MAD (102 atoms): 2,910 s on 16 vCPUs (AMD EPYC).", "anneals by molecular dynamics, and relaxations with a learned potential, and not DFT (92 atoms): 104 s on one shared H100.", "relaxations with a learned potential, and not DFT (92 atoms): 2 s on one shared H100.", "rev-vdW-DF2 relaxation of a slab in our DFT code, 5 runs (92 atoms): 60 to 162 s each on 16 vCPUs (AMD EPYC, Intel Xeon).", "rev-vdW-DF2 single point on a slab in our DFT code, with a search for lower electronic states, 3 runs (92 to 98 atoms): 51 to 503 s each on 16 vCPUs (AMD EPYC, Intel Xeon).", "a search for a fragment's poses with the learned potential PET-MAD (90 atoms): 1,081 s on 16 vCPUs (AMD EPYC).", "a search for a step's saddles with the learned potential PET-MAD, 2 runs (90 to 98 atoms): 4,609 to 6,707 s each on 16 vCPUs (Intel Xeon).", "a search for a fragment's poses among spectators with the learned potential PET-MAD (98 atoms): 638 s on 16 vCPUs (AMD EPYC).", "rev-vdW-DF2 search for a saddle and its ends in our DFT code, with the learned potential PET-MAD choosing the steps (98 atoms): 3,628 s on 16 vCPUs (Intel Xeon).", "r²SCAN+rVV10 single point on a slab in our DFT code, with a search for lower electronic states, 2 runs (92 to 98 atoms): 127 to 147 s each on 16 vCPUs (AMD EPYC).", "optB88-vdW single point on a slab in our DFT code, with a search for lower electronic states, 2 runs (92 to 98 atoms): 73 to 133 s each on 16 vCPUs (AMD EPYC, Intel Xeon).", "RPBE single point on a slab in our DFT code, with a search for lower electronic states, 2 runs (92 to 98 atoms): 51 to 98 s each on 16 vCPUs (AMD EPYC, Intel Xeon).", "rev-vdW-DF2 force constants of an adsorbate by finite differences in our DFT code (98 atoms): 467 s on 16 vCPUs (AMD EPYC)."]}